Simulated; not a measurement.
{"formula": "Pd5ZnP", "space_group": "P4/mmm", "property": "relaxed structure and formation energy", "method": {"name": "r²SCAN", "program": "dft", "known_error": "On alloys and other crystals with few anions or none in our tests, it missed measured formation enthalpies by 0.05 eV per atom and volumes by 1.5% on average."}, "notes": ["A learned potential took the relaxation's first steps, and DFT finished it. No distortion of lower symmetry was looked for, except any that an order of spins or orbitals brings, so the crystal may be unstable against one.", "The hull is built from a list of measured and predicted phases of these elements, in the same method. Most of those were relaxed by a learned potential and then loosely by DFT, which in a few left the potential's cell as it was.", "In our tests the cohesive energies of 22 transition metals missed by 0.4 eV per atom on average, and a compound carries its elements' errors in proportion.", "The states at the Fermi level are averaged over about 0.1 eV.", "A label such as Pd1 counts that element's sites, in the structure's order.", "Our list of phases has no other structure of this formula, so none was compared."], "structure": {"cell": {"a": 3.89, "c": 6.812}, "sites": [["Pd", "1a", 0, 0, 0], ["Pd", "4i", 0, 0.5, 0.2924], ["Zn", "1c", 0.5, 0.5, 0], ["P", "1b", 0, 0, 0.5]], "relaxed_in": "r²SCAN", "before_relaxation": {"source": "a calculated one from the Materials Project", "space_group": "P4/mmm", "cell": {"a": 3.891, "c": 6.829}, "sites": [["Pd", "1a", 0, 0, 0], ["Pd", "4i", 0, 0.5, 0.2924], ["Zn", "1c", 0.5, 0.5, 0], ["P", "1b", 0, 0, 0.5]]}}, "values": {"formation_energy_eV_per_atom": -0.51, "energy_above_hull_meV_per_atom": 0, "cohesive_energy_eV_per_atom": 4.13, "band_gap_eV": 0.0, "states_at_fermi_level_per_eV_per_atom": 0.3, "unenhanced_sommerfeld_coefficient_mJ_per_K2_per_mol_of_atoms": 0.7, "density_g_per_cm3": 10.13, "volume_Å3_per_atom": 14.72, "magnetic_order": "none", "dimensions_of_bonding": 3, "is_polar": false, "nearest_neighbours_Å": {"Pd–P": 2.4, "Pd–Zn": 2.75}, "neighbours": {"Pd1": "4 Zn at 2.75 Å and 8 Pd at 2.78 Å [cuboctahedron]", "Pd2": "2 P at 2.40 Å (108° apart), 7 Pd (4 at 2.75, 2 at 2.78 and 1 at 2.83 Å) and 2 Zn at 2.78 Å", "Zn": "12 Pd (4 at 2.75 and 8 at 2.78 Å) [cuboctahedron]", "P": "8 Pd at 2.40 Å [PPd₈ cube]"}, "shortest_distances_of_other_pairs_Å": {"Zn–Zn": 3.89}, "lowest_mixture_of_other_formulas": [{"formula": "Pd3P", "space_group": "Pnma", "share_of_atoms": 0.571, "formation_energy_eV_per_atom": -0.509, "structure_is_from": "the Materials Project"}, {"formula": "Pd2Zn", "space_group": "Pnma", "share_of_atoms": 0.429, "formation_energy_eV_per_atom": -0.48, "structure_is_from": "the Materials Project"}], "energy_above_that_mixture_meV_per_atom": -13}, "notes_on_the_results": {"notes": ["The formation energy is relative to fcc Pd (ferromagnetic in r²SCAN, unlike the real metal; the moments lower it by about 10 meV per atom), hcp Zn and black P (measured enthalpies start from red P or else from white P, which lies higher).", "The relaxed crystal is itself among the listed phases, one from the Materials Project, and the Materials Project or the COD lists a sample in its space group.", "No lower state came from starting with parallel spins."]}, "run_times": {"relaxation_and_ground_state": ["r²SCAN single point, 5 runs (7 atoms): from 3 s (294 k-points, light settings) to 18 s (294 k-points, spin-polarised, light settings) on 4 vCPUs, summing to 67 s.", "r²SCAN relaxation (7 atoms, 384 k-points, 5 steps): 26 s on 4 vCPUs (AMD EPYC).", "r²SCAN single point with band energies (7 atoms, 392 k-points, bands at 205 k-points): 24 s on 4 vCPUs (Intel Xeon).", "Together these used 7.8 vCPU-minutes."]}}